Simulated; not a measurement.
{"formula": "Li2Ge4O9", "space_group": "Pca2_1", "property": "electric field gradients and quadrupole couplings", "method": {"name": "r²SCAN", "program": "dft", "known_error": "In our tests on 74 crystals, 83 quadrupole couplings of various elements lay typically 10% from the measured ones, and within 25% four times in five, though small ones can be far off."}, "notes": ["The gradients are for atoms at rest. Vzz is the tensor's principal value of largest size. A coupling is the size of eQVzz/h, for the isotope's tabulated quadrupole moment Q (Stone, IAEA, INDC(NDS)-0833, 2021). A site's number counts its element's sites in the structure's order.", "The remaining notes are on the crystal's structure and ground state.", "The gap in r²SCAN is typically 20 to 30% too narrow, by our tests."], "caution": "Some of these results are doubtful; see the notes after them.", "structure": {"cell": {"a": 15.888, "b": 4.634, "c": 9.321}, "sites": [["Li", "4a", 0.0193, 0.0919, 0], ["Li", "4a", 0.2342, 0.9423, 0.1918], ["Ge", "4a", 0.0942, 0.4754, 0.6705], ["Ge", "4a", 0.0985, 0.4985, 0.2507], ["Ge", "4a", 0.1562, 0.9819, 0.4608], ["Ge", "4a", 0.204, 0.4872, 0.9595], ["O", "4a", 0.0043, 0.3424, 0.184], ["O", "4a", 0.0693, 0.7541, 0.3785], ["O", "4a", 0.071, 0.1987, 0.5487], ["O", "4a", 0.1253, 0.343, 0.8424], ["O", "4a", 0.1453, 0.667, 0.0974], ["O", "4a", 0.1611, 0.2063, 0.2957], ["O", "4a", 0.1649, 0.7435, 0.6219], ["O", "4a", 0.2366, 0.744, 0.3697], ["O", "4a", 0.2419, 0.2069, 0.5427]], "relaxed_in": "r²SCAN", "starting_structure": "a measured one from the Crystallography Open Database"}, "values": {"sites": {"Li1": {"Vzz_1e21_V_per_m2": -0.12, "asymmetry": 0.96, "Vzz_axis": "at 49° to its shortest bond (to O)", "isotope": "7Li", "quadrupole_coupling_size_MHz": 0.116, "highest_NQR_line_MHz": 0.066}, "Li2": {"Vzz_1e21_V_per_m2": -0.21, "asymmetry": 0.49, "Vzz_axis": "at 39° to its shortest bond (to O)", "isotope": "7Li", "quadrupole_coupling_size_MHz": 0.203, "highest_NQR_line_MHz": 0.106}, "Ge1": {"Vzz_1e21_V_per_m2": -6.16, "asymmetry": 0.41, "isotope": "73Ge", "quadrupole_coupling_size_MHz": 29.2, "highest_NQR_line_MHz": 4.79}, "Ge2": {"Vzz_1e21_V_per_m2": -6.43, "asymmetry": 0.73, "isotope": "73Ge", "quadrupole_coupling_size_MHz": 30.5, "highest_NQR_line_MHz": 4.85}, "Ge3": {"Vzz_1e21_V_per_m2": -1.56, "asymmetry": 0.67, "isotope": "73Ge", "quadrupole_coupling_size_MHz": 7.38, "highest_NQR_line_MHz": 1.18}, "Ge4": {"Vzz_1e21_V_per_m2": -6.16, "asymmetry": 0.91, "isotope": "73Ge", "quadrupole_coupling_size_MHz": 29.2, "highest_NQR_line_MHz": 4.52}, "O1": {"Vzz_1e21_V_per_m2": 10.2, "asymmetry": 0.81, "isotope": "17O", "quadrupole_coupling_size_MHz": 6.31, "highest_NQR_line_MHz": 1.72}, "O2": {"Vzz_1e21_V_per_m2": 10.9, "asymmetry": 0.72, "isotope": "17O", "quadrupole_coupling_size_MHz": 6.72, "highest_NQR_line_MHz": 1.86}, "O3": {"Vzz_1e21_V_per_m2": 10.9, "asymmetry": 0.78, "isotope": "17O", "quadrupole_coupling_size_MHz": 6.78, "highest_NQR_line_MHz": 1.86}, "O4": {"Vzz_1e21_V_per_m2": 11.9, "asymmetry": 0.63, "isotope": "17O", "quadrupole_coupling_size_MHz": 7.38, "highest_NQR_line_MHz": 2.08}, "O5": {"Vzz_1e21_V_per_m2": 11.3, "asymmetry": 0.66, "isotope": "17O", "quadrupole_coupling_size_MHz": 6.98, "highest_NQR_line_MHz": 1.95}, "O6": {"Vzz_1e21_V_per_m2": 11.5, "asymmetry": 0.62, "isotope": "17O", "quadrupole_coupling_size_MHz": 7.13, "highest_NQR_line_MHz": 2.01}, "O7": {"Vzz_1e21_V_per_m2": 11.7, "asymmetry": 0.57, "isotope": "17O", "quadrupole_coupling_size_MHz": 7.26, "highest_NQR_line_MHz": 2.06}, "O8": {"Vzz_1e21_V_per_m2": 11.6, "asymmetry": 0.44, "isotope": "17O", "quadrupole_coupling_size_MHz": 7.18, "highest_NQR_line_MHz": 2.08}, "O9": {"Vzz_1e21_V_per_m2": 11.9, "asymmetry": 0.44, "isotope": "17O", "quadrupole_coupling_size_MHz": 7.36, "highest_NQR_line_MHz": 2.13}}}, "ground_state": {"method": "r²SCAN", "program": "dft", "energy_above_hull_meV_per_atom": 17, "magnetic_order": "none"}, "notes_on_the_results": {"notes": ["Where the asymmetry is near 1, Vzz's sign and axis say little."]}, "run_times": {"this_property": ["r²SCAN single point with electric field gradients (60 atoms, 60 k-points): 46 s on 16 vCPUs (AMD EPYC)."]}}